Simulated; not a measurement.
{"formula": "Ag3F4", "space_group": "R-3m", "property": "relaxed structure and formation energy", "method": {"name": "r²SCAN+rVV10", "program": "dft", "known_error": "On layered crystals in our tests, it missed measured formation enthalpies by 0.08 eV per atom and volumes by 1.9% on average; but in 131 F-rich crystals, r²SCAN+rVV10, mostly without a U, made every volume smaller than the measured one, by 6% on average. Its competing phases and elements may have used any of our builds. Put on one zero, their energies agreed within 0.13 meV per atom in nine of ten, but about one magnetic run in fifty ended in another state."}, "notes": ["A learned potential took the relaxation's first steps, and DFT finished it. No distortion of lower symmetry was looked for, except any that an order of spins or orbitals brings, so the crystal may be unstable against one.", "The hull is built from a list of measured and predicted phases of these elements, in the same method. Most of those were relaxed by a learned potential and then loosely by DFT, which in a few left the potential's cell as it was.", "In our tests the cohesive energies of 22 transition metals missed by 0.4 eV per atom on average, and a compound carries its elements' errors in proportion.", "The states at the Fermi level are averaged over about 0.1 eV.", "A label such as Ag1 counts that element's sites, in the structure's order.", "The formation energy is relative to fcc Ag and F₂ molecules.", "Without a U, r²SCAN+rVV10 can turn an insulating oxide or halide with moments into a metal.", "r²SCAN+rVV10 can give a metal moments that are too large, or that the real one lacks, and can choose the wrong order."], "caution": "Some of these results are doubtful; see the notes after them.", "structure": {"cell": {"a": 3.614, "c": 26.6}, "sites": [["Ag", "3a", 0, 0, 0], ["Ag", "6c", 0, 0, 0.1045], ["F", "6c", 0, 0, 0.2025], ["F", "6c", 0, 0, 0.383]], "relaxed_in": "r²SCAN+rVV10", "before_relaxation": {"source": "a calculated one from the Alexandria database", "space_group": "R-3m", "cell": {"a": 3.7, "c": 27.818}, "sites": [["Ag", "3a", 0, 0, 0], ["Ag", "6c", 0, 0, 0.1036], ["F", "6c", 0, 0, 0.2053], ["F", "6c", 0, 0, 0.3801]]}}, "values": {"formation_energy_eV_per_atom": -1.159, "energy_above_hull_meV_per_atom": 100, "cohesive_energy_eV_per_atom": 3.02, "band_gap_eV": 0.0, "states_at_fermi_level_per_eV_per_atom": 0.9, "unenhanced_sommerfeld_coefficient_mJ_per_K2_per_mol_of_atoms": 2.13, "density_g_per_cm3": 6.62, "volume_Å3_per_atom": 14.33, "magnetic_order": "ferromagnetic", "kind_of_order_is_decided_in_this_method": false, "net_moment_μB_per_formula_unit": 1.0, "dimensions_of_bonding": 3, "is_polar": false, "nearest_neighbours_Å": {"Ag–F": 2.2}, "neighbours": {"Ag1": "6 F at 2.47 Å and 2 Ag at 2.78 Å [AgF₆ octahedron, angles 86 to 94°]", "Ag2": "7 F (3 at 2.20, 3 at 2.55 and 1 at 2.61 Å) and 1 Ag at 2.78 Å", "F1": "4 Ag (3 at 2.20 and 1 at 2.61 Å)", "F2": "6 Ag (3 at 2.47 and 3 at 2.55 Å)"}, "lowest_mixture_of_other_formulas": [{"formula": "AgF", "space_group": "P6_3/mmc", "share_of_atoms": 0.571, "formation_energy_eV_per_atom": -1.169, "structure_is_from": "our own calculations"}, {"formula": "AgF2", "space_group": "Pbca", "share_of_atoms": 0.429, "formation_energy_eV_per_atom": -1.343, "structure_is_from": "the Materials Project"}], "energy_above_that_mixture_meV_per_atom": 85}, "notes_on_the_results": {"notes": ["Through its 6 F, Ag1 shares faces with 2 Ag, edges with 6 Ag, and corners with 12 Ag (Ag–F–Ag 131°). Through its 7 F, Ag2 shares a face with 1 Ag, edges with 9 Ag, and corners with 6 Ag.", "The strongest bonds, judged by their lengths, form layers, but the longer bonds between those add up to enough for the network to count as three-dimensional. They wouldn't if all were about 0.1 Å longer, so calling it three-dimensional says little about how firmly the layers hold.", "The crystal lies 100 meV per atom above another structure of this formula, one built by analogy with a form of ErAg₅F₈, in space group I-42d. That structure has a formation energy of −1.259 eV per atom and 13.1 Å³ per atom, and is listed with 14 atoms in its primitive cell. On its own mesh of k-points, that structure's gap is 0.3 eV in r²SCAN+rVV10 (a full calculation may find another magnetic order, and a gap that differs by about 1 eV).", "The AgF in the mixture lies 30 meV per atom below a measured form, which is in space group Fm-3m (COD 9008598).", "The magnetic order is undecided, since the lowest states are too close to rank with confidence.", "The Ag ions lie on a symmetry axis and, by a rough count from the net moment, may have their d level partly filled. Uniform strains that split it led to no clearly lower state, but no run started from a Jahn–Teller distortion that alternates from ion to ion. So r²SCAN+rVV10 could have missed a gap that needs such a distortion, or an order of the orbitals or charges."]}, "run_times": {"relaxation_and_ground_state": ["The learned potential PET-MAD, first guess at the structure, which DFT may not use (7 atoms): 12 s on 4 vCPUs (Intel Xeon).", "r²SCAN+rVV10 single point, 14 runs: from 8 s (7 atoms, 242 k-points, light settings) to 16 s (14 atoms, 121 k-points, spin-polarised, light settings) on 4 vCPUs (Intel Xeon), summing to 2.5 min.", "r²SCAN+rVV10 single point, 4 runs (spin-polarised, light settings): from 6 s (14 atoms, 128 k-points) to 23 s (28 atoms, 64 k-points) on 16 vCPUs (Intel Xeon), summing to 50 s.", "r²SCAN+rVV10 relaxation, 4 runs (spin-polarised): from 12 s (7 atoms, 432 k-points, 8 steps) to 26 s (14 atoms, 484 k-points, 5 steps) on 16 vCPUs (Intel Xeon), summing to 84 s.", "r²SCAN+rVV10 single point with band energies, 2 runs (7 atoms, 968 k-points, spin-polarised): 9 s (bands at 14 k-points) and 23 s (bands at 267 k-points) on 16 vCPUs (Intel Xeon).", "Together these used 55 vCPU-minutes."]}}